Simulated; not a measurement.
{"formula": "PbS", "space_group": "Fm-3m", "property": "sound speeds, the Debye temperature, and rough estimates of the thermal conductivity", "method": {"name": "Christoffel's equation for sound, starting from the crystal as relaxed in r²SCAN", "program": "VASP 6.6.1", "run_in": "r²SCAN", "by_quantity": ["Debye temperature, longitudinal speed of sound, transverse speed of sound: r²SCAN, from the elastic constants"], "in_general": "The elastic constants, from strained cells in the ground state's own method, give the speeds and the Debye temperature. Cahill's model gives the conductivity of a glass, and Slack's formula a rough one for the crystal, with no scattering calculated and the anharmonicity guessed from Poisson's ratio. In our test on 51 measured crystals, with r²SCAN's elastic constants, Slack's was typically off by a factor of 2.6, either way. The ground state's own program gives the stresses. Our own scripts fit the elastic constants to them, and apply the published formulas."}, "values": {"longitudinal_sound_speed_of_a_polycrystal_in_km/s": 3.68, "shear_sound_speed_of_a_polycrystal_in_km/s": 2.08, "Debye_mean_of_the_sound_speeds_in_km/s": 2.24, "highest_sound_speed_in_any_direction_in_km/s": 4.31, "lowest_sound_speed_in_any_direction_in_km/s": 1.66, "acoustic_impedance_of_a_polycrystal_in_MRayl": 27.4, "Debye_temperature_from_the_elastic_constants_in_K": 223, "least_lattice_thermal_conductivity_at_300_K_by_Cahill's_model_in_W/(m_K)": 0.47, "lattice_thermal_conductivity_at_300_K_by_Slack's_formula_in_W/(m_K)": 10.6}, "structure": {"cell": {"a": 5.975}, "sites": [["Pb", "4a", 0, 0, 0], ["S", "4b", 0.5, 0.5, 0.5]], "relaxed_in": "r²SCAN", "starting_structure": "a measured one from the Crystallography Open Database"}, "notes_on_the_results": {"notes": ["Sound, from the elastic constants by VASP's r²SCAN: in a polycrystal 3.68 km/s lengthwise and 2.08 in shear, from a bulk modulus of 58.0 GPa, a shear modulus of 32.1 GPa and a density of 7.45 g/cm³. Its acoustic impedance is 27.4 MRayl.", "The three waves' speeds in km/s are 4.31, 1.66 and 1.66 along a. Over all directions they range from 1.66 to 4.31.", "Debye temperature: 223 K, from a mean speed of 2.24 km/s, which is over the single crystal's directions and weights the slowest waves most.", "Cahill's model gives 0.47 W/(m K) at 300 K for the conductivity that its lattice would have as a glass, which is roughly the least that it could have.", "Slack's formula gives 11 W/(m K) at 300 K, for 2 atoms in the primitive cell and a Grüneisen parameter of 1.58, which is only guessed from Poisson's ratio, 0.27. No scattering of phonons was calculated."]}, "run_times": {"this_calculation": ["The learned potential PET-OMat, finite-difference Hessian to precondition DFT's relaxation, 2 runs (2 atoms): 1 s each on 4 vCPUs (AMD EPYC).", "VASP, r²SCAN relaxation in a fixed cell for the elastic constants, 2 runs (2 atoms, 7×7×7 k-mesh, 1 step): 44 to 51 s each on 4 vCPUs (Intel Xeon).", "Together these used 6.5 vCPU-minutes."]}}